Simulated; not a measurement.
{"formula": "RuGa3", "space_group": "P4_2/mnm", "property": "point defect", "of": {"defect": "interstitial H"}, "method": {"name": "HSE06 supercell at one k-point, with the atoms held where r²SCAN left them after a search in PBEsol, and corrected for its size", "program": "VASP 6.6.1, with our DFT code for the band gap and the permittivities, our DFT code for the step to the valence-band top, and pydefect 0.10.1 for the correction", "known_error": "Hydrogen's levels were 0.09 eV from measured ones on average in eight semiconductors. Any check of this hybrid's levels against measurement, here or in the notes, used r²SCAN's step from the supercell's highest filled level to the valence-band top. None was repeated with the hybrid's own step, which is used here. That step is calculated in our DFT code, and is taken to be the same in VASP."}, "notes": ["Charges from +1 to −1 were calculated, in a supercell of 64 atoms whose images lie 11.3 Å apart. There, at one mean-value k-point, away from Γ, VASP relaxed ten defect structures with PBEsol, and then, with r²SCAN, the best at each charge that the defect held. A relaxation stops, often at its first step in the second functional, once it is predicted to gain under 4 meV more in the first or 8 meV in the second, and that gain is counted. One that runs out of steps may have up to 50 meV left. The size correction (after Kumagai and Oba) uses a static permittivity of 31 to 40 by axis.", "Only its likeliest places were calculated, so a lower one may have been missed. Only the nearest neighbours are listed, so longer bonds may be left out.", "The remaining notes are on the crystal's structure and ground state.", "In an intermetallic compound, boride, carbide or silicide of a transition metal, the gap in r²SCAN can be too wide as well as too narrow."], "structure": {"cell": {"a": 6.461, "c": 6.727}, "sites": [["Ru", "4f", 0.1598, 0.1598, 0], ["Ga", "4c", 0, 0.5, 0], ["Ga", "8j", 0.3455, 0.3455, 0.2655]], "relaxed_in": "r²SCAN", "starting_structure": "a measured one from the Crystallography Open Database"}, "values": {"host_band_gap_eV": 0.8, "stable_charges": [1, -1], "transition_levels": [{"charges": "+1/-1", "above_valence_band_eV": 0.66, "below_conduction_band_eV": 0.14}]}, "ground_state": {"method": "r²SCAN", "program": "our DFT code", "energy_above_hull_meV_per_atom": 0, "magnetic_order": "none"}, "notes_on_the_results": {"notes": ["VASP then ran HSE06 on two of the defect's structures and on the perfect cell, with the atoms held. Those are the states that were stable in r²SCAN or might become so, and the hybrid hasn't tested any other charge. The valence-band top is the perfect cell's highest level, moved by HSE06's own step from its k-point to the true top, and the gap of 0.8 eV is HSE06's by our DFT code. The step from the perfect cell's highest filled level to the valence-band top is 0.24 eV, by two HSE06 runs in our DFT code on r²SCAN's structures: the perfect supercell at its one k-point, and the crystal's own cell on a k-mesh. Having only one k-point shifts that level, usually downwards through the exact exchange, and counting the step from it cancels that error.", "As the Fermi level rises through the gap, the defect's charge goes from +1 to −1. (+1/−1) lies 0.66 eV above the valence-band top and 0.14 eV below the conduction-band bottom. It takes more than one electron at once (negative U), and there the charge 0 lies 0.13 eV higher by a hydrogen-like estimate.", "Counting from the valence-band top, the study from r²SCAN's energies, in the same gap, has (+1/−1) at 0.64 eV.", "At a charge of +1, it has 1 Ru at 1.65 Å. At a charge of −1, it has 4 Ga at 1.97 to 2.30 Å."]}, "run_times": {"this_property": ["Our DFT code, r²SCAN single point (16 atoms, 36 k-points): 17 s on 4 vCPUs (Intel Xeon).", "Our DFT code, HSE06 single point with band energies (16 atoms, 54 k-points, bands at 5 k-points): 3.5 min on 16 vCPUs (Intel Xeon).", "Our DFT code, r²SCAN single point with band energies (16 atoms, 5×5×5 k-mesh, bands at 4 k-points): 21 s on 4 vCPUs (Intel Xeon Platinum 8259CL).", "Our DFT code, r²SCAN DFPT Γ-point phonons, permittivity and Born charges with their ground state (16 atoms, 5×5×5 k-mesh, further k-points of its own for the field's response): 2.9 min on 16 vCPUs (AMD EPYC).", "pydefect, finite-size charge corrections, 12 runs: 2 to 3 s each on 4 vCPUs, summing to 31 s.", "Our DFT code, HSE06 single point of the perfect supercell for the step to the valence-band top (64 atoms, 1 k-point): 38 s on 16 vCPUs (Intel Xeon).", "Our DFT code, HSE06 single point with band edges for the step to the valence-band top (16 atoms, 64 k-points): 87 s on 16 vCPUs (Intel Xeon).", "Its runs, timed or not, include those on the perfect crystal, and the semilocal search for the defect's structures."]}}